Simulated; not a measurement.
{"formula": "AgAuTe2", "space_group": "C2/m", "property": "band gap", "method": {"name": "HSE06, without phonons or spin–orbit coupling, but for the values that name the coupling", "program": "dft", "known_error": "In our tests HSE06 closed several narrow gaps, of up to 0.3 eV, and an optical one of 0.75 eV. A zero can also be false where the real crystal has a lower symmetry."}, "notes": ["The calculation keeps the crystal's symmetry, so it could miss a gap that needs orbitals or charges to order, or atoms to pair."], "structure": {"cell": {"a": 7.434, "b": 4.093, "c": 7.002, "beta": 110.66}, "sites": [["Ag", "2a", 0, 0, 0], ["Au", "2d", 0, 0.5, 0.5], ["Te", "4i", 0.2959, 0, 0.7471]], "relaxed_in": "r²SCAN+rVV10", "starting_structure": "a calculated one from the Alexandria database"}, "values": {"band_gap_eV": 0.0, "band_gap_with_spin_orbit_eV": 0.0}, "ground_state": {"method": "r²SCAN+rVV10", "program": "dft", "energy_above_hull_meV_per_atom": 63, "band_gap_eV": 0.0, "band_gap_with_spin_orbit_eV": 0.0, "magnetic_order": "none"}, "notes_on_the_results": {"notes": ["When HSE06 is made self-consistent with spin–orbit coupling, there is still no gap."]}, "run_times": {"this_property": ["HSE06 single point with band energies (4 atoms, 192 k-points, bands at 12 k-points): 30 s on 16 vCPUs (Intel Xeon).", "HSE06 single point (4 atoms, 192 k-points): 12 s on 16 vCPUs (Intel Xeon).", "r²SCAN+SOC single point with band energies (4 atoms, 256 k-points, with a search for the band edges over many further k-points): 24 s on 16 vCPUs (Intel Xeon).", "HSE06+SOC single point with band energies (4 atoms, 192 k-points, bands at 4 k-points): 2.7 min on 16 vCPUs (Intel Xeon).", "r²SCAN single point (4 atoms, 98 k-points): 6 s on 4 vCPUs (Intel Xeon).", "r²SCAN single point (4 atoms, 2,048 k-points): 12 s on 16 vCPUs (Intel Xeon).", "r²SCAN single point with band energies (4 atoms, 480 k-points, bands at 554 k-points): 10 s on 16 vCPUs (Intel Xeon).", "Together these used 67 vCPU-minutes."]}}